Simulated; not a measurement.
{"formula": "SmB3O6", "space_group": "C2/c", "property": "electronic permittivity and Born charges", "method": {"name": "HSE06 perturbation theory, with the ions held, on the structure from r²SCAN", "program": "our DFT code", "known_error": "In our tests of HSE06 on 19 crystals without moments, the electronic permittivity was typically 2% from the measured one, and at worst 35% too low, but no tested crystal had 4f in the core."}, "notes": ["The indices and the reflectance, at normal incidence, hold well below the gap and above the vibrations, and the polarisability is by Clausius and Mossotti's relation. A single permittivity is a mean over directions, and the single index and the reflectance follow from the mean electronic permittivity. The principal indices are listed lowest first, and the birefringence is their spread.", "Tensors have x along a and y in the plane of a and b, and a Born tensor is that of the atom at its site's listed position, with a row for each direction of the field. An element's sites are numbered in the structure's order.", "The structure's stability wasn't tested in HSE06.", "The remaining notes are on the crystal's structure and ground state.", "A real form can lie above another if it is made at high pressure or temperature. DFT can also misrank two forms, as r²SCAN puts rutile above anatase, and hcp Co above bcc.", "Sm is calculated as trivalent, with its 4f electrons held in the core, so their moment and levels are left out. Its PAW file is pslibrary's, regenerated with an added f projector that was set by agreement with VASP.", "Sm's empty 4f level may really lie below the conduction band, and narrow the gap.", "The gap in r²SCAN is usually too narrow, unless a real 4f level lies inside it."], "caution": "The crystal's structure or ground state is in some doubt; see the notes after the results.", "values": {"electronic_permittivity": 3.05, "refractive_index": 1.75, "principal_refractive_indices": [1.69, 1.765, 1.781], "birefringence": 0.09, "reflectance_below_the_gap": 0.074, "electronic_polarisability_Å3_per_formula_unit": 9.58, "electronic_permittivity_tensor": [[2.97, 0, 0.13], [0, 3.17, 0], [0.13, 0, 3.0]], "born_charges_e": [{"site": "Sm", "mean": 3.99, "tensor": [[3.94, 0, 0.13], [0, 3.96, 0], [0.14, 0, 4.07]]}, {"site": "B1", "mean": 2.61, "tensor": [[2.54, 0, 0.14], [0, 2.56, 0], [0.12, 0, 2.71]]}, {"site": "B2", "mean": 2.32, "tensor": [[1.99, 0.46, 0.8], [0.44, 3.05, -0.36], [0.78, -0.31, 1.92]]}, {"site": "O1", "mean": -1.87, "tensor": [[-1.98, 0.43, -0.36], [0.43, -1.76, 0.33], [-0.32, 0.3, -1.88]]}, {"site": "O2", "mean": -1.84, "tensor": [[-1.7, -0.65, -0.21], [-0.71, -1.95, -0.58], [-0.22, -0.59, -1.87]]}, {"site": "O3", "mean": -1.9, "tensor": [[-1.55, -0.01, -0.36], [0.04, -2.59, -0.55], [-0.37, -0.57, -1.56]]}]}, "structure": {"cell": {"a": 9.711, "b": 8.047, "c": 6.284, "beta": 126.3}, "sites": [["Sm", "4e", 0, 0.1995, 0.25], ["B", "4e", 0, 0.7796, 0.25], ["B", "8f", 0.2251, 0.4347, 0.0864], ["O", "8f", 0.1051, 0.1104, 0.7092], ["O", "8f", 0.1018, 0.3127, 0.9945], ["O", "8f", 0.2003, 0.4092, 0.503]], "relaxed_in": "r²SCAN", "starting_structure": "a measured one from the Crystallography Open Database"}, "ground_state": {"method": "r²SCAN", "program": "our DFT code", "energy_above_hull_meV_per_atom": 17, "magnetic_order_without_4f_moments": "none"}, "notes_on_the_results": {"notes": ["The remaining notes are on the crystal's structure and ground state.", "The crystal lies 17 meV per atom above another structure of this formula, one from the Materials Project in space group Pnma."]}, "run_times": {"this_property": ["Our DFT code, HSE06 single point (20 atoms, 16 k-points): 30 s on 16 vCPUs (AMD EPYC).", "Our DFT code, HSE06 DFPT permittivity and Born charges with their ground state (20 atoms, 16 k-points): 3.4 min on 16 vCPUs (AMD EPYC).", "Together these used 62 vCPU-minutes."]}}